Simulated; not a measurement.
{"formula": "Tl3Cu3Ta2S8", "space_group": "C2", "property": "point defect", "of": {"defect": "Tl vacancy", "site": ["Tl", "2a", 0, 0, 0]}, "method": {"name": "r²SCAN+rVV10 supercell at one k-point, searched from several starting structures in PBEsol, corrected for its size, and set against HSE06's band edges", "program": "VASP 6.6.1, with our DFT code for the band edges and the permittivity, and pydefect 0.10.1 for the correction"}, "notes": ["In such a compound of Tl, HSE06's gap may be too wide as well as too narrow, and the levels' depths err with it. The edges' error also passes into the formation energies of charged states, and of those with a shallow or localised carrier.", "The remaining notes are on the crystal's structure and ground state.", "r²SCAN+rVV10 puts Cu's and Ag's filled d levels too high, so such a compound's gap is typically 0.6 to 1.1 eV too narrow, and can close.", "With spin–orbit coupling a gap in r²SCAN+rVV10 is usually too narrow, so it needn't be nearer the real one than the gap without."], "caution": "Some of these results are doubtful; see the notes after them.", "values": {"host_band_gap_eV": 2.62, "stable_charges": [0, -1], "transition_levels": [{"charges": "0/-1", "above_valence_band_eV": 0.07, "below_conduction_band_eV": 2.55, "kind": "shallow acceptor"}], "formation_energy_with_fermi_level_at_valence_band_top_eV": {"0": 1.39, "-1": 1.45}, "formation_energy_with_fermi_level_in_mid_gap_eV": 0.14, "growth_for_these_energies": {"favours_the_defect": "most", "chemical_potentials_from_elements_at_0_K_eV": {"Tl": -0.77}, "in_equilibrium_with": ["solid CuS₂ from the Materials Project", "solid CuTaS₃ from the Materials Project"]}, "opposite_growth": {"chemical_potentials_from_elements_at_0_K_eV": {"Tl": -0.17}, "in_equilibrium_with": ["elemental Cu", "solid Tl₃TaS₄ from the Materials Project"], "adds_to_formation_energy_eV": 0.6}}, "structure": {"cell": {"a": 19.234, "b": 5.514, "c": 7.237, "beta": 96.31}, "sites": [["Tl", "2a", 0, 0, 0], ["Tl", "4c", 0.1785, 0.5091, 0.2071], ["Cu", "2b", 0, 0.747, 0.5], ["Cu", "4c", 0.1263, 0.2452, 0.6808], ["Ta", "4c", 0.1317, 0.7449, 0.6911], ["S", "4c", 0.0383, 0.5094, 0.7564], ["S", "4c", 0.0945, 0.9798, 0.436], ["S", "4c", 0.1663, 1.0016, 0.9319], ["S", "4c", 0.2191, 0.4918, 0.6293]], "relaxed_in": "r²SCAN+rVV10", "starting_structure": "a calculated one from the Materials Project"}, "ground_state": {"method": "r²SCAN+rVV10", "program": "our DFT code", "energy_above_hull_meV_per_atom": 0, "magnetic_order": "none"}, "notes_on_the_results": {"notes": ["Charges from +1 to −1 were calculated, in a supercell of 64 atoms whose images lie 11.7 Å apart. There, at one mean-value k-point, away from Γ, VASP relaxed six defect structures with PBEsol, and then, with r²SCAN+rVV10, the best at each charge that the defect held. A relaxation stops, often at its first step in the second functional, once it is predicted to gain under 4 meV more in the first or 8 meV in the second, and that gain is counted. One that runs out of steps may have up to 50 meV left. The size correction (after Kumagai and Oba) uses a static permittivity of 13.4 to 18.8 by axis. Of two sites it is on the one that is lowest at a charge of −1, by 0.13 eV in PBEsol. Its other charges were started only there, and on another site its levels may differ.", "Aligned by the mean electrostatic potential, HSE06's valence-band top lies 0.49 eV below r²SCAN+rVV10's, and its conduction-band bottom 0.17 eV above r²SCAN+rVV10's, whose gap is 1.96 eV with the supercell's settings. These values leave out spin–orbit coupling, which narrows the ground state's gap by 0.22 eV. Unless it is said below, a deep level stays put while those edges move, so its depth changes by that edge's shift.", "The level (0/−1) is shallow: no deeper state of its hole was found by a search that began in PBEsol, and a hydrogen-like model with a calculated band mass of 1.3 free-electron masses binds it by roughly 0.067 eV.", "At a charge of −1, its 8 nearest S (at first 3.29 to 3.47 Å away) move about 0.05 Å outwards, its 4 nearest Cu (at first 3.78 to 3.88 Å away) move by under 0.05 Å on average, and its 2 nearest Ta (at first 3.83 Å away) move about 0.05 Å inwards.", "With the Fermi level less than 1.17 eV below the conduction-band bottom its energy is below zero, so it would form until it had pushed the Fermi level back."], "on_the_method": {"known_error": "This sort of defect wasn't checked systematically, but donors' levels deeper than 0.1 eV were 0.4 eV from measured ones on average, and anion vacancies' 0.6 eV; formation energies were 0.5 eV off for Schottky and Frenkel pairs, nearly all in halides, and a like calculation of neutral oxygen vacancies was 0.8 eV off."}}, "run_times": {"this_property": ["Our DFT code, r²SCAN single point (16 atoms, 30 k-points): 19 s on 4 vCPUs (AMD EPYC).", "Our DFT code, r²SCAN single point (16 atoms, 135 k-points): 12 s on 16 vCPUs (AMD EPYC).", "Our DFT code, r²SCAN single point with band energies, 2 runs (16 atoms, 30 k-points): 11 s (bands at 27 k-points) and 27 s (bands at 79 k-points) on 16 vCPUs (AMD EPYC).", "Our DFT code, HSE06 single point with band energies (16 atoms, 30 k-points, bands at 2 k-points): 3.1 min on 16 vCPUs (Intel Xeon).", "Our DFT code, r²SCAN single point with band energies (16 atoms, 48 k-points, bands at 4 k-points): 36 s on 4 vCPUs (Intel Xeon).", "Our DFT code, r²SCAN DFPT Γ-point phonons, permittivity and Born charges with their ground state (16 atoms, 48 k-points, further k-points of its own for the field's response): 2.4 min on 16 vCPUs (Intel Xeon).", "Our DFT code, r²SCAN DFPT Γ-point phonons with their ground state (16 atoms, 162 k-points): 4.1 min on 16 vCPUs (Intel Xeon).", "pydefect, finite-size charge corrections, 5 runs: 2 to 3 s each on 4 vCPUs (AMD EPYC), summing to 13 s.", "Its runs, timed or not, include those on the perfect crystal, and any on an element, but not those behind its hull of competing phases."]}}